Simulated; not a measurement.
{"formula": "LuRu3B2", "space_group": "P6/mmm", "property": "electric field gradients and quadrupole couplings", "method": {"name": "r²SCAN", "program": "dft", "known_error": "In our tests on 74 crystals, 83 quadrupole couplings of various elements lay typically 10% from the measured ones, and within 25% four times in five, though small ones can be far off."}, "notes": ["The gradients are for atoms at rest. Vzz is the tensor's principal value of largest size. A coupling is the size of eQVzz/h, for the isotope's tabulated quadrupole moment Q (Stone, IAEA, INDC(NDS)-0833, 2021).", "Spin–orbit coupling is left out, which can move the gradients at and beside Lu. In our tests it moved some heavy elements' by next to nothing, and Bi's in Bi₂Se₃ by over half."], "caution": "Some of these results are doubtful; see the notes after them.", "values": {"sites": {"Lu": {"Vzz_1e21_V_per_m2": 16.1, "asymmetry": 0.0, "isotope": "175Lu", "quadrupole_coupling_size_MHz": 1358, "highest_NQR_line_MHz": 291}, "Ru": {"Vzz_1e21_V_per_m2": -6.84, "asymmetry": 0.73, "isotope": "101Ru", "quadrupole_coupling_size_MHz": 76.0, "highest_NQR_line_MHz": 21.0}, "B": {"Vzz_1e21_V_per_m2": -0.21, "asymmetry": 0.0, "Vzz_axis": "along c", "isotope": "11B", "quadrupole_coupling_size_MHz": 0.203, "highest_NQR_line_MHz": 0.102}}}, "structure": {"cell": {"a": 5.442, "c": 3.005}, "sites": [["Lu", "1a", 0, 0, 0], ["Ru", "3g", 0.5, 0, 0.5], ["B", "2c", "1/3", "2/3", 0]], "relaxed_in": "r²SCAN", "starting_structure": "a measured one from the Crystallography Open Database"}, "ground_state": {"method": "r²SCAN", "program": "dft", "energy_above_hull_meV_per_atom": 35, "magnetic_order": "none"}, "notes_on_the_results": {"notes": ["By Löwdin's projections, B's p orbital along the axis of Vzz holds 0.84 electrons, and the two across it 0.84 each on average. These counts move charge from anions to cations, so they compare only between sites with like neighbours, and to about 0.03 electron. In our tests an imbalance of under 0.2 electron followed the gradient poorly.", "At Lu and Ru, a coarser mesh of k-points may change the gradient by up to a quarter, or by 0.04 × 10²¹ V/m² where it is small."]}, "run_times": {"this_property": ["r²SCAN single point with electric field gradients, 2 runs (6 atoms): 24 s (3,024 k-points) and 30 s (6,075 k-points) on 4 vCPUs.", "r²SCAN single point (6 atoms, 1,296 k-points): 17 s on 4 vCPUs (Intel Xeon).", "Together these used 4.7 vCPU-minutes."]}}